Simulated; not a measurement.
{"formula": "La3TiSb5", "space_group": "P6_3/mcm", "property": "electron–phonon coupling and superconductivity", "method": {"name": "Harmonic phonons and their coupling to the electrons by linear response in r²SCAN, without spin–orbit coupling, and then the isotropic Eliashberg equations, with an assumed μ* of 0.13, the conventional value (arXiv:cond-mat/9604124), which we take at the phonons' root mean square energy", "program": "dft", "known_error": "In our tests on 39 superconductors it gave 0.3 to 5.5 times the measured transition temperature, and typically 1.3 times, on 20 its λ was typically 1.5 times the value inferred from experiment, and a few metals that hardly superconduct, or don't, got transitions of up to 12 K."}, "notes": ["The mesh of phonons stands for a supercell 13 Å wide. The electrons' smearing of 0.4 eV, with which the phonons were calculated, can hide a weak charge-density wave. For the sums over the Fermi surface, the phonons and their coupling were interpolated onto a much denser mesh.", "The anisotropic transition temperature is from equations that let the gap vary over the Fermi surface, and follow the density of states away from the Fermi level.", "A transition temperature of zero means that none was found down to 0.1 K."], "caution": "Some of these results are doubtful; see the notes after them.", "structure": {"cell": {"a": 9.566, "c": 6.278}, "sites": [["La", "6g", 0.3819, 0, 0.25], ["Ti", "2b", 0, 0, 0], ["Sb", "4d", "1/3", "2/3", 0], ["Sb", "6g", 0.7518, 0, 0.25]], "relaxed_in": "r²SCAN+rVV10", "starting_structure": "a calculated one from the Materials Project"}, "values": {"electron_phonon_coupling_lambda": 0.36, "lambda_by_the_element_that_moves": {"La": 0.11, "Ti": 0.06, "Sb": 0.18}, "three_lowest_branches_share_of_lambda_percent": 10, "most_strongly_coupled_share_of_the_zone_that_gives_half_of_lambda_percent": 39, "superconducting_temperature_K": 0.0, "superconducting_temperature_at_other_mu_star_K": {"0.10": 0.27, "0.16": 0}, "superconducting_temperature_anisotropic_K": 0.24, "sommerfeld_coefficient_with_phonon_enhancement_mJ_per_K2_per_mol_of_formula_units": 10, "states_of_both_spins_at_fermi_level_per_eV_per_atom": 0.36, "plasma_energy_eV": 3.1, "root_mean_square_fermi_speed_1e6_m_per_s": 0.53, "coupling_weighted_logarithmic_mean_phonon_energy_meV": 12, "coupling_weighted_root_mean_square_phonon_energy_meV": 15, "lambda_times_mean_square_phonon_energy_meV2": 77, "phonon_energy_below_which_half_of_lambda_lies_meV": 13, "highest_phonon_energy_meV": 27}, "ground_state": {"method": "r²SCAN+rVV10", "program": "dft", "energy_above_hull_meV_per_atom": 0, "magnetic_order": "none"}, "notes_on_the_results": {"notes": ["The values aren't for the structure given, but for the one to which it relaxes again in r²SCAN without dispersion forces, where its volume is 1.6% larger.", "The density of states is averaged over much less than 0.1 eV, and a mean over that range differs from it.", "With an eighth of the points on the mesh for the Fermi surface, λ comes out 2% higher. The full mesh's density of states is within 3% of the converged one. The phonons' own mesh wasn't refined."]}, "run_times": {"this_property": ["r²SCAN single point, 2 runs (18 atoms): 23 s (36 k-points) and 38 s (200 k-points) on 4 vCPUs (Intel Xeon).", "r²SCAN relaxation, 2 runs (18 atoms): 17 s (96 k-points, 6 steps) and 23 s (200 k-points, 4 steps) on 16 vCPUs.", "r²SCAN DFPT electron–phonon coupling with its ground state, Boltzmann resistivity and Eliashberg equations (18 atoms, 6×6×6 k-mesh, 2×2×2 q-mesh, 14×14×14 fine k- and q-mesh): 48 min on 60 vCPUs (Intel Xeon).", "Together these used 49 vCPU-hours."]}}